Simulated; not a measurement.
{"series": "Ions by the loss of Br from SiHₙFBr, in the gas", "what_changes": "the number of H ligands, n", "about": "These values are gathered from the members' own records, and the series may have further members that aren't given here. A pair of members is compared in the methods that have both. The methods disagree on it if two put it in opposite orders, each by more than any stated margin, and it's otherwise too close to tell if one is within that margin. Signs are counted likewise. A percentage is null where the mean size is within the margin. Agreement between methods doesn't show that they're right.", "quantities": [{"quantity": "the threshold at 0 K of dissociative attachment, with the electron on what is lost, in eV", "methods_and_checks": ["A threshold is the least energy that an electron has to bring for the parts at rest, with no barrier or resonance calculated, and a negative one means that the step gives out energy. Single points in PySCF, in a triple-zeta basis with diffuse functions (quadruple zeta for CCSD(T)), on ωB97X-D3(BJ) structures, with a shared spin–orbit shift and, unless the value is vertical, zero-point energy. A member may never have been made. Each ion has the lowest form that any start reached. Other isomers weren't searched for, and may lie lower. Thresholds of attachment aren't checked against measurements."], "members": [{"member": "e⁻ + SiFBr → SiF + Br⁻", "ωB97M-V": 0.7, "PBE0-D3(BJ)": 0.65, "r²SCAN-D4": 0.65, "B2GP-PLYP-D3(BJ)": 0.63, "CCSD(T)": 0.61}, {"member": "e⁻ + SiHFBr → SiHF + Br⁻", "ωB97M-V": -0.75, "PBE0-D3(BJ)": -0.37, "r²SCAN-D4": -0.25, "B2GP-PLYP-D3(BJ)": -0.53, "CCSD(T)": -0.67}, {"member": "e⁻ + SiH2FBr → SiH2F + Br⁻", "ωB97M-V": 0.89, "PBE0-D3(BJ)": 0.8, "r²SCAN-D4": 0.74, "B2GP-PLYP-D3(BJ)": 0.84, "CCSD(T)": 0.85}], "agreement": {"margin": 0.05, "all methods": {"on_each_member's_sign": {"agree": 3, "disagree": 0}, "on_each_pair's_order": {"agree": 3, "disagree": 0}}, "PBE0-D3(BJ) against ωB97M-V": {"on_each_member's_sign": {"agree": 3, "disagree": 0}, "on_each_pair's_order": {"agree": 3, "disagree": 0}, "mean_difference": 0.08, "mean_absolute_difference_as_percent_of_the_mean_size": 22.2, "mean_absolute_difference_in_changes_between_members_as_percent_of_their_mean_size": 28.7}, "r²SCAN-D4 against ωB97M-V": {"on_each_member's_sign": {"agree": 3, "disagree": 0}, "on_each_pair's_order": {"agree": 3, "disagree": 0}, "mean_difference": 0.1, "mean_absolute_difference_as_percent_of_the_mean_size": 29.9, "mean_absolute_difference_in_changes_between_members_as_percent_of_their_mean_size": 39.6}, "B2GP-PLYP-D3(BJ) against ωB97M-V": {"on_each_member's_sign": {"agree": 3, "disagree": 0}, "on_each_pair's_order": {"agree": 3, "disagree": 0}, "mean_difference": 0.0333, "mean_absolute_difference_as_percent_of_the_mean_size": 14.5, "mean_absolute_difference_in_changes_between_members_as_percent_of_their_mean_size": 17.7}, "CCSD(T) against ωB97M-V": {"on_each_member's_sign": {"agree": 3, "disagree": 0}, "on_each_pair's_order": {"agree": 3, "disagree": 0}, "mean_difference": -0.0167, "mean_absolute_difference_as_percent_of_the_mean_size": 9.0, "mean_absolute_difference_in_changes_between_members_as_percent_of_their_mean_size": 10.4}}}, {"quantity": "the threshold at 0 K of dissociative ionisation, in eV", "methods_and_checks": ["A threshold is the least energy that an electron has to bring for the parts at rest, with no barrier or resonance calculated, and a negative one means that the step gives out energy. Single points in PySCF, in a triple-zeta basis with diffuse functions (quadruple zeta for CCSD(T)), on ωB97X-D3(BJ) structures, with a shared spin–orbit shift and, unless the value is vertical, zero-point energy. A member may never have been made. Each ion has the lowest form that any start reached. Other isomers weren't searched for, and may lie lower. The check that follows covers only the members that are marked as within it. On 16 measured thresholds of dissociative ionisation (of halomethanes, three hydrides and three carbonyls), ωB97M-V is off by a mean of 0.25 eV (2.1%), which passes the limit of 3% that was set beforehand, as do its trends."], "members": [{"member": "e⁻ + SiFBr → SiF⁺ + Br + 2 e⁻", "ωB97M-V": 11.09, "PBE0-D3(BJ)": 11.44, "r²SCAN-D4": 11.54, "B2GP-PLYP-D3(BJ)": 11.2, "CCSD(T)": 11.23}, {"member": "e⁻ + SiHFBr → SiHF⁺ + Br + 2 e⁻", "ωB97M-V": 11.93, "PBE0-D3(BJ)": 12.21, "r²SCAN-D4": 12.28, "B2GP-PLYP-D3(BJ)": 12.03, "CCSD(T)": 12.08}, {"member": "e⁻ + SiH2FBr → SiH2F⁺ + Br + 2 e⁻", "ωB97M-V": 12.07, "PBE0-D3(BJ)": 12.26, "r²SCAN-D4": 12.33, "B2GP-PLYP-D3(BJ)": 12.1, "CCSD(T)": 12.16}], "agreement": {"margin": 0.05, "all methods": {"on_each_member's_sign": {"agree": 3, "disagree": 0}, "on_each_pair's_order": {"agree": 2, "disagree": 0, "too_close_to_tell": 1}}, "PBE0-D3(BJ) against ωB97M-V": {"on_each_member's_sign": {"agree": 3, "disagree": 0}, "on_each_pair's_order": {"agree": 2, "disagree": 0, "too_close_to_tell": 1}, "mean_difference": 0.273, "mean_absolute_difference_as_percent_of_the_mean_size": 2.3, "mean_absolute_difference_in_changes_between_members_as_percent_of_their_mean_size": 16.3}, "r²SCAN-D4 against ωB97M-V": {"on_each_member's_sign": {"agree": 3, "disagree": 0}, "on_each_pair's_order": {"agree": 2, "disagree": 0, "too_close_to_tell": 1}, "mean_difference": 0.353, "mean_absolute_difference_as_percent_of_the_mean_size": 3.0, "mean_absolute_difference_in_changes_between_members_as_percent_of_their_mean_size": 19.4}, "B2GP-PLYP-D3(BJ) against ωB97M-V": {"on_each_member's_sign": {"agree": 3, "disagree": 0}, "on_each_pair's_order": {"agree": 3, "disagree": 0}, "mean_difference": 0.08, "mean_absolute_difference_as_percent_of_the_mean_size": 0.7, "mean_absolute_difference_in_changes_between_members_as_percent_of_their_mean_size": 8.2}, "CCSD(T) against ωB97M-V": {"on_each_member's_sign": {"agree": 3, "disagree": 0}, "on_each_pair's_order": {"agree": 3, "disagree": 0}, "mean_difference": 0.127, "mean_absolute_difference_as_percent_of_the_mean_size": 1.1, "mean_absolute_difference_in_changes_between_members_as_percent_of_their_mean_size": 6.1}}}, {"quantity": "the threshold at 0 K of dissociative attachment, with the electron on what remains, in eV", "methods_and_checks": ["A threshold is the least energy that an electron has to bring for the parts at rest, with no barrier or resonance calculated, and a negative one means that the step gives out energy. Single points in PySCF, in a triple-zeta basis with diffuse functions (quadruple zeta for CCSD(T)), on ωB97X-D3(BJ) structures, with a shared spin–orbit shift and, unless the value is vertical, zero-point energy. A member may never have been made. Each ion has the lowest form that any start reached. Other isomers weren't searched for, and may lie lower. Thresholds of attachment aren't checked against measurements."], "members": [{"member": "e⁻ + SiFBr → SiF⁻ + Br", "ωB97M-V": 3.19, "PBE0-D3(BJ)": 2.96, "r²SCAN-D4": 2.95, "B2GP-PLYP-D3(BJ)": 3.1, "CCSD(T)": 3.04}, {"member": "e⁻ + SiHFBr → SiHF⁻ + Br", "ωB97M-V": 1.86, "PBE0-D3(BJ)": 2.01, "r²SCAN-D4": 2.1, "B2GP-PLYP-D3(BJ)": 2.03, "CCSD(T)": 1.91}, {"member": "e⁻ + SiH2FBr → SiH2F⁻ + Br", "ωB97M-V": 2.57, "PBE0-D3(BJ)": 2.68, "r²SCAN-D4": 2.76, "B2GP-PLYP-D3(BJ)": 2.74, "CCSD(T)": 2.66}], "agreement": {"margin": 0.05, "all methods": {"on_each_member's_sign": {"agree": 3, "disagree": 0}, "on_each_pair's_order": {"agree": 3, "disagree": 0}}, "PBE0-D3(BJ) against ωB97M-V": {"on_each_member's_sign": {"agree": 3, "disagree": 0}, "on_each_pair's_order": {"agree": 3, "disagree": 0}, "mean_difference": 0.01, "mean_absolute_difference_as_percent_of_the_mean_size": 6.4, "mean_absolute_difference_in_changes_between_members_as_percent_of_their_mean_size": 28.6}, "r²SCAN-D4 against ωB97M-V": {"on_each_member's_sign": {"agree": 3, "disagree": 0}, "on_each_pair's_order": {"agree": 3, "disagree": 0}, "mean_difference": 0.0633, "mean_absolute_difference_as_percent_of_the_mean_size": 8.8, "mean_absolute_difference_in_changes_between_members_as_percent_of_their_mean_size": 36.1}, "B2GP-PLYP-D3(BJ) against ωB97M-V": {"on_each_member's_sign": {"agree": 3, "disagree": 0}, "on_each_pair's_order": {"agree": 3, "disagree": 0}, "mean_difference": 0.0833, "mean_absolute_difference_as_percent_of_the_mean_size": 5.6, "mean_absolute_difference_in_changes_between_members_as_percent_of_their_mean_size": 19.5}, "CCSD(T) against ωB97M-V": {"on_each_member's_sign": {"agree": 3, "disagree": 0}, "on_each_pair's_order": {"agree": 3, "disagree": 0}, "mean_difference": -0.00333, "mean_absolute_difference_as_percent_of_the_mean_size": 3.8, "mean_absolute_difference_in_changes_between_members_as_percent_of_their_mean_size": 18.0}}}]}